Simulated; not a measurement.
{"formula": "ErCu4Au", "space_group": "F-43m", "property": "surface energy and work function", "of": {"face": "(1 0 0)", "terminations": ["half a plane of Cu, with Au at 0.88 Å beneath it as cut", "half a plane of Cu, with Er at 0.87 Å beneath it as cut"]}, "method": {"name": "r²SCAN on a slab", "program": "our DFT code", "known_error": "In our r²SCAN tests, work functions were 0.2 eV too low on average and up to 0.7 (37 faces of 16 crystals), and five elements' mean surface energies within 21% of measurement; compounds' are untested."}, "notes": ["The surface stress is rough: in our test on one face of a metal, it went from 0.8 to 1.9 N/m with the mesh and the thickness.", "The cut leaves half of one plane on each side, and a face that ends in a whole plane can have very different values.", "The cut breaks 20.3 Cu–Au (2.91 Å), 20.3 Er–Cu (2.91 Å), 16.2 Cu–Cu (2.47 to 2.50 Å) and 8.1 Er–Au (3.04 Å) bonds per nm², for the two new faces together.", "The slab's two sides differ, so its energy and stress are their means, and any pair of numbers is in the order of the terminations.", "The slab is bare and stoichiometric. A learned potential (PET-OMat) chose its cut and starting positions, from which r²SCAN relaxed it, with its middle held. A reconstruction may have been missed, and no other thickness was tried.", "The values leave out spin–orbit coupling.", "The remaining notes are on the crystal's structure and ground state.", "Er is calculated as trivalent, with its 4f electrons held in the core, so their moment and levels are left out. Its PAW file is pslibrary's, regenerated with an added f projector that was set by agreement with VASP.", "The ground state's values with spin–orbit coupling are our DFT code's without it, plus the changes that VASP finds in r²SCAN, since our DFT code can't add it with our PAW files that hold 4f electrons in the core."], "structure": {"cell": {"a": 7.022}, "sites": [["Er", "4a", 0, 0, 0], ["Cu", "16e", 0.6243, 0.6243, 0.6243], ["Au", "4c", 0.25, 0.25, 0.25]], "relaxed_in": "r²SCAN", "starting_structure": "a calculated one from the Materials Project", "slab": {"atoms": 48, "thickness_A": 14.0, "surface_cell": {"a": 4.97, "b": 9.93, "gamma": 90.0}}}, "values": {"mean_surface_energy_J_per_m2": 1.62, "work_function_eV": [4.32, 3.78], "mean_tensile_surface_stress_averaged_over_directions_N_per_m": 1.2, "outer_atoms_move_out_from_slab_middle_A": [{"Cu": -0.14}, {"Cu": -0.1}]}, "ground_state": {"method": "r²SCAN", "program": "our DFT code", "energy_above_hull_meV_per_atom": 0, "magnetic_order_without_4f_moments": "none"}, "notes_on_the_results": {"notes": ["Another cut of this face gives 1.68 J/m², as the mean of its two sides.", "Another cut of this face gives 1.59 J/m²."]}, "run_times": {"this_property": ["The learned potential PET-OMat, first guess at the structure, which DFT may not use (6 atoms): 10 s on 4 vCPUs (AMD EPYC).", "The learned potential PET-OMat, screening and relaxations of candidate slabs, 3 runs (at most 112 atoms): from 54 s (1 face) to 2.7 min (7 faces) on 16 vCPUs (AMD EPYC), summing to 4.6 min.", "Our DFT code, r²SCAN relaxation in a fixed cell, 7 runs (cell with vacuum): from 25 s (24 atoms, 64 k-points, 4 steps) to 1.7 min (48 atoms, 32 k-points, 4 steps) on 16 vCPUs (AMD EPYC), summing to 7.0 min.", "Our DFT code, r²SCAN single point, 9 runs: from 25 s (24 atoms, 121 k-points, cell with vacuum) to 1.7 min (30 atoms, 88 k-points, cell with vacuum) on 16 vCPUs, summing to 9.3 min.", "Our DFT code, r²SCAN single point, 3 runs (6 atoms): from 89 s (1,936 k-points) to 5.0 min (2,376 k-points) on 4 vCPUs (AMD EPYC), summing to 9.1 min.", "Together these used 6.2 vCPU-hours.", "These runs were for 7 cuts of its faces together."]}}